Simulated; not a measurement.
{"formula": "Y2Pt9Cu", "space_group": "P4/mmm", "property": "relaxed structure and formation energy", "method": {"name": "r²SCAN", "program": "our DFT code", "known_error": "On alloys and other crystals with few anions or none in our tests, it missed measured formation enthalpies by 0.05 eV per atom and volumes by 1.5% on average. Its competing phases and elements may have used any of our builds. Put on one zero, their energies agreed within 0.13 meV per atom in nine of ten, but about one magnetic run in fifty ended in another state."}, "notes": ["A learned potential took the relaxation's first steps, and DFT finished it. No distortion of lower symmetry was looked for, except any that an order of spins or orbitals brings, so the crystal may be unstable against one.", "The values with spin–orbit coupling rest on a further run, with no atom moved. All the others leave it out. In our tests on six compounds, our DFT code and VASP differed by 0.01 eV per atom on average in the coupling's effect on the formation energy.", "The hull is built from a list of measured and predicted phases of these elements, in the same method. Most of those were relaxed by a learned potential and then loosely by DFT, which in a few left the potential's cell as it was.", "In our tests the cohesive energies of 22 transition metals missed by 0.4 eV per atom on average, and a compound carries its elements' errors in proportion.", "The states at the Fermi level are averaged over about 0.1 eV.", "A label such as Pt1 counts that element's sites, in the structure's order.", "The formation energy is relative to hcp Y (ferromagnetic in r²SCAN, unlike the real metal; the moments lower that metal by about 40 meV per Y atom), fcc Pt and fcc Cu.", "Our list of phases has no other structure of this formula, so none was compared."], "values": {"formation_energy_eV_per_atom": -0.722, "energy_above_hull_meV_per_atom": 32, "cohesive_energy_eV_per_atom": 5.99, "band_gap_eV": 0.0, "states_at_fermi_level_per_eV_per_atom": 0.88, "unenhanced_sommerfeld_coefficient_mJ_per_K2_per_mol_of_atoms": 2.07, "density_g_per_cm3": 16.96, "volume_Å3_per_atom": 16.3, "magnetic_order": "none", "formation_energy_with_spin_orbit_eV_per_atom": -0.686, "band_gap_with_spin_orbit_eV": 0.0, "states_at_fermi_level_with_spin_orbit_per_eV_per_atom": 0.85, "dimensions_of_bonding": 3, "is_polar": false, "nearest_neighbours_Å": {"Pt–Cu": 2.72, "Pt–Pt": 2.72, "Y–Pt": 2.86}, "neighbours": {"Y": "12 Pt (4 at 2.86 and 8 at 2.90 Å) [cuboctahedron]", "Pt1": "8 Pt at 2.72 Å and 4 Cu at 2.86 Å [cuboctahedron]", "Pt2": "8 Pt (4 at 2.86 and 4 at 2.90 Å) and 4 Y at 2.90 Å [cuboctahedron]", "Pt3": "4 Y at 2.86 Å and 8 Pt (4 at 2.90 and 4 at 2.91 Å) [cuboctahedron]", "Pt4": "8 Pt (2 at 2.72, 4 at 2.86 and 2 at 2.91 Å), 2 Cu at 2.72 Å and 2 Y at 2.90 Å [cuboctahedron]", "Cu": "12 Pt (8 at 2.72 and 4 at 2.86 Å) [cuboctahedron]"}, "shortest_distances_of_other_pairs_Å": {"Y–Cu": 3.91}, "lowest_mixture_of_other_formulas": [{"formula": "YPt5", "space_group": "P6/mmm", "share_of_atoms": 0.5, "formation_energy_eV_per_atom": -0.741, "structure_is_by_analogy": true}, {"formula": "YPt3", "space_group": "Pm-3m", "share_of_atoms": 0.333, "formation_energy_eV_per_atom": -1.057, "structure_is_from": "the Materials Project"}, {"formula": "PtCu", "space_group": "R-3m", "share_of_atoms": 0.167, "formation_energy_eV_per_atom": -0.184, "structure_is_from": "the Materials Project"}], "energy_above_that_mixture_meV_per_atom": 32}, "structure": {"cell": {"a": 4.04, "c": 11.983}, "sites": [["Y", "2g", 0, 0, 0.3259], ["Pt", "1c", 0.5, 0.5, 0], ["Pt", "2e", 0, 0.5, 0.5], ["Pt", "2h", 0.5, 0.5, 0.3268], ["Pt", "4i", 0, 0.5, 0.1519], ["Cu", "1a", 0, 0, 0]], "relaxed_in": "r²SCAN", "before_relaxation": {"source": "a calculated one from the Alexandria database", "space_group": "P4/mmm", "cell": {"a": 4.089, "c": 12.021}, "sites": [["Y", "2g", 0, 0, 0.3258], ["Pt", "1c", 0.5, 0.5, 0], ["Pt", "2e", 0, 0.5, 0.5], ["Pt", "2h", 0.5, 0.5, 0.3263], ["Pt", "4i", 0, 0.5, 0.1515], ["Cu", "1a", 0, 0, 0]]}}, "notes_on_the_results": {"notes": ["No lower state came from starting with parallel or opposed spins."]}, "run_times": {"relaxation_and_ground_state": ["The learned potential PET-MAD, first guess at the structure, which DFT may not use (12 atoms): 13 s on 4 vCPUs (AMD EPYC).", "Our DFT code, r²SCAN single point, 19 runs (12 atoms): from 16 s (50 k-points, spin-polarised) to 83 s (144 k-points, spin-polarised, light settings) on 4 vCPUs (Intel Xeon), summing to 12 min.", "Our DFT code, r²SCAN single point (24 atoms, 72 k-points, spin-polarised, light settings): 14 s on 16 vCPUs (Intel Xeon).", "Our DFT code, r²SCAN relaxation, 2 runs (12 atoms): 10 s (196 k-points, 5 steps) and 12 s (432 k-points, 4 steps) on 16 vCPUs (Intel Xeon).", "Our DFT code, r²SCAN single point with band energies (12 atoms, 256 k-points, bands at 115 k-points): 13 s on 16 vCPUs (Intel Xeon).", "Our DFT code, r²SCAN single point with density of states (12 atoms, 147 k-points, 1,176-point k-mesh for the density of states): 10 s on 16 vCPUs (AMD EPYC).", "Our DFT code, r²SCAN+SOC single point with density of states (12 atoms, 147 k-points, 1,176-point k-mesh for the density of states): 46 s on 16 vCPUs (Intel Xeon).", "Together these used 77 vCPU-minutes."]}}